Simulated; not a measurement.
{"series": "on hydroxylated monoclinic HfO₂(-111), with 2.3 terminal OH and 2.3 bridging OH per nm²: GaL₃ binds at O–H and loses L as HL", "what_changes": "the ligand L", "about": "These values are gathered from the members' own records, and the series may have further members that aren't given here. A pair of members is compared in the methods that have both. The methods disagree on it if two put it in opposite orders, each by more than any stated margin, and it's otherwise too close to tell if one is within that margin. Signs are counted likewise. A percentage is null where the mean size is within the margin. Agreement between methods doesn't show that they're right.", "quantities": [{"quantity": "the barrier from the lowest earlier minimum on the surface to the saddle, in eV", "methods_and_checks": ["Plane-wave PAW DFT on slabs in the DFT code, with no zero-point terms. A learned potential proposed the structures, r²SCAN+rVV10 converged them, and any other method is a single point on those. This sort of step missed our check against measurements. Against 4 measured apparent activation energies, of silanes with silica's OH and of water with Al–CH₃, with zero-point terms added, r²SCAN+rVV10 was off by 0.27 eV on average (31% of their mean size), and too low in 2. On the same structures the error was 0.26 eV (30%) in HSE06-D3(BJ), 0.28 eV (33%) in rev-vdW-DF2, 0.48 eV (56%) in RPBE. Of 5 differences over 0.3 eV between those cases, r²SCAN+rVV10 had the right sign in 3, and was off by 0.45 eV (55%) on average. One reference was measured in supercritical CO₂, and one is our slope through two measured rates. No barrier of a metal precursor, or on a nitride, was checked. As a rough test of energies, one molecule's ligand exchanges in r²SCAN+rVV10 released this share of a whole cycle's measured heat, which includes the film's condensation: 72% for Al₂O₃. RPBE has no dispersion term, so can put a state that dispersion binds, as it does a large adsorbed molecule, far too high. The methods' agreement is therefore also counted without it."], "members": [{"member": "Et", "note": "Its own record lists a doubt.", "r²SCAN+rVV10": 0.78, "HSE06-D3(BJ)": 0.81, "rev-vdW-DF2": 0.69, "RPBE": 0.6, "ωB97M-V": 0.93}, {"member": "NMe₂ (monomer)", "note": "Its own record lists a doubt. DFT also found a path with no barrier, whose end or products lie higher.", "r²SCAN+rVV10": 0.51, "HSE06-D3(BJ)": 0.54, "rev-vdW-DF2": 0.49, "RPBE": 0.64, "ωB97M-V": 0.68}], "agreement": {"margin": 0.03, "all methods but RPBE": {"on_each_member's_sign": {"agree": 2, "disagree": 0}, "on_each_pair's_order": {"agree": 1, "disagree": 0}}, "all methods": {"on_each_member's_sign": {"agree": 2, "disagree": 0}, "on_each_pair's_order": {"agree": 0, "disagree": 1}}, "HSE06-D3(BJ) against r²SCAN+rVV10": {"on_each_member's_sign": {"agree": 2, "disagree": 0}, "on_each_pair's_order": {"agree": 1, "disagree": 0}, "mean_difference": 0.03, "mean_absolute_difference_as_percent_of_the_mean_size": 4.7, "mean_absolute_difference_in_changes_between_members_as_percent_of_their_mean_size": 0.0}, "rev-vdW-DF2 against r²SCAN+rVV10": {"on_each_member's_sign": {"agree": 2, "disagree": 0}, "on_each_pair's_order": {"agree": 1, "disagree": 0}, "mean_difference": -0.055, "mean_absolute_difference_as_percent_of_the_mean_size": 8.5, "mean_absolute_difference_in_changes_between_members_as_percent_of_their_mean_size": 25.9}, "ωB97M-V against r²SCAN+rVV10": {"on_each_member's_sign": {"agree": 2, "disagree": 0}, "on_each_pair's_order": {"agree": 1, "disagree": 0}, "mean_difference": 0.16, "mean_absolute_difference_as_percent_of_the_mean_size": 24.8, "mean_absolute_difference_in_changes_between_members_as_percent_of_their_mean_size": 7.4}, "RPBE against r²SCAN+rVV10": {"on_each_member's_sign": {"agree": 2, "disagree": 0}, "on_each_pair's_order": {"agree": 0, "disagree": 1}, "mean_difference": -0.025, "mean_absolute_difference_as_percent_of_the_mean_size": 24.0, "mean_absolute_difference_in_changes_between_members_as_percent_of_their_mean_size": 114.8}}}, {"quantity": "the largest rise on the whole way from the reactants to the products, any desorption included, in eV", "methods_and_checks": ["Plane-wave PAW DFT on slabs in the DFT code, with no zero-point terms. A learned potential proposed the structures, r²SCAN+rVV10 converged them, and any other method is a single point on those. This sort of step missed our check against measurements. Against 4 measured apparent activation energies, of silanes with silica's OH and of water with Al–CH₃, with zero-point terms added, r²SCAN+rVV10 was off by 0.27 eV on average (31% of their mean size), and too low in 2. On the same structures the error was 0.26 eV (30%) in HSE06-D3(BJ), 0.28 eV (33%) in rev-vdW-DF2, 0.48 eV (56%) in RPBE. Of 5 differences over 0.3 eV between those cases, r²SCAN+rVV10 had the right sign in 3, and was off by 0.45 eV (55%) on average. One reference was measured in supercritical CO₂, and one is our slope through two measured rates. No barrier of a metal precursor, or on a nitride, was checked. As a rough test of energies, one molecule's ligand exchanges in r²SCAN+rVV10 released this share of a whole cycle's measured heat, which includes the film's condensation: 72% for Al₂O₃. RPBE has no dispersion term, so can put a state that dispersion binds, as it does a large adsorbed molecule, far too high. The methods' agreement is therefore also counted without it."], "members": [{"member": "Et", "note": "Its own record lists a doubt.", "r²SCAN+rVV10": 0.78, "HSE06-D3(BJ)": 0.81, "rev-vdW-DF2": 0.69, "RPBE": 0.92, "ωB97M-V": 0.93}, {"member": "NMe₂ (monomer)", "note": "Its own record lists a doubt. DFT also found a path with no barrier, whose end or products lie higher.", "r²SCAN+rVV10": 0.83, "HSE06-D3(BJ)": 0.77, "rev-vdW-DF2": 0.73, "RPBE": 0.64, "ωB97M-V": 0.87}], "agreement": {"margin": 0.03, "all methods but RPBE": {"on_each_member's_sign": {"agree": 2, "disagree": 0}, "on_each_pair's_order": {"agree": 0, "disagree": 1}}, "all methods": {"on_each_member's_sign": {"agree": 2, "disagree": 0}, "on_each_pair's_order": {"agree": 0, "disagree": 1}}, "HSE06-D3(BJ) against r²SCAN+rVV10": {"on_each_member's_sign": {"agree": 2, "disagree": 0}, "on_each_pair's_order": {"agree": 0, "disagree": 1}, "mean_difference": -0.015, "mean_absolute_difference_as_percent_of_the_mean_size": 5.6, "mean_absolute_difference_in_changes_between_members_as_percent_of_their_mean_size": 180.0}, "rev-vdW-DF2 against r²SCAN+rVV10": {"on_each_member's_sign": {"agree": 2, "disagree": 0}, "on_each_pair's_order": {"agree": 1, "disagree": 0}, "mean_difference": -0.095, "mean_absolute_difference_as_percent_of_the_mean_size": 11.8, "mean_absolute_difference_in_changes_between_members_as_percent_of_their_mean_size": 20.0}, "ωB97M-V against r²SCAN+rVV10": {"on_each_member's_sign": {"agree": 2, "disagree": 0}, "on_each_pair's_order": {"agree": 0, "disagree": 1}, "mean_difference": 0.095, "mean_absolute_difference_as_percent_of_the_mean_size": 11.8, "mean_absolute_difference_in_changes_between_members_as_percent_of_their_mean_size": 220.0}, "RPBE against r²SCAN+rVV10": {"on_each_member's_sign": {"agree": 2, "disagree": 0}, "on_each_pair's_order": {"agree": 0, "disagree": 1}, "mean_difference": -0.025, "mean_absolute_difference_as_percent_of_the_mean_size": 20.5, "mean_absolute_difference_in_changes_between_members_as_percent_of_their_mean_size": 660.0}}}, {"quantity": "the saddle's energy from the gas, in eV", "methods_and_checks": ["Plane-wave PAW DFT on slabs in the DFT code, with no zero-point terms. A learned potential proposed the structures, r²SCAN+rVV10 converged them, and any other method is a single point on those. This sort of step missed our check against measurements. Against 4 measured apparent activation energies, of silanes with silica's OH and of water with Al–CH₃, with zero-point terms added, r²SCAN+rVV10 was off by 0.27 eV on average (31% of their mean size), and too low in 2. On the same structures the error was 0.26 eV (30%) in HSE06-D3(BJ), 0.28 eV (33%) in rev-vdW-DF2, 0.48 eV (56%) in RPBE. Of 5 differences over 0.3 eV between those cases, r²SCAN+rVV10 had the right sign in 3, and was off by 0.45 eV (55%) on average. One reference was measured in supercritical CO₂, and one is our slope through two measured rates. No barrier of a metal precursor, or on a nitride, was checked. As a rough test of energies, one molecule's ligand exchanges in r²SCAN+rVV10 released this share of a whole cycle's measured heat, which includes the film's condensation: 72% for Al₂O₃. RPBE has no dispersion term, so can put a state that dispersion binds, as it does a large adsorbed molecule, far too high. The methods' agreement is therefore also counted without it."], "members": [{"member": "Et", "note": "Its own record lists a doubt.", "r²SCAN+rVV10": -0.84, "HSE06-D3(BJ)": -0.89, "rev-vdW-DF2": -0.55, "RPBE": 0.92, "ωB97M-V": -0.7}, {"member": "NMe₂ (monomer)", "note": "Its own record lists a doubt. DFT also found a path with no barrier, whose end or products lie higher.", "r²SCAN+rVV10": -2.7, "HSE06-D3(BJ)": -2.8, "rev-vdW-DF2": -2.18, "RPBE": 0.22, "ωB97M-V": -2.67}], "agreement": {"margin": 0.03, "all methods but RPBE": {"on_each_member's_sign": {"agree": 2, "disagree": 0}, "on_each_pair's_order": {"agree": 1, "disagree": 0}}, "all methods": {"on_each_member's_sign": {"agree": 0, "disagree": 2}, "on_each_pair's_order": {"agree": 1, "disagree": 0}}, "HSE06-D3(BJ) against r²SCAN+rVV10": {"on_each_member's_sign": {"agree": 2, "disagree": 0}, "on_each_pair's_order": {"agree": 1, "disagree": 0}, "mean_difference": -0.075, "mean_absolute_difference_as_percent_of_the_mean_size": 4.2, "mean_absolute_difference_in_changes_between_members_as_percent_of_their_mean_size": 2.7}, "rev-vdW-DF2 against r²SCAN+rVV10": {"on_each_member's_sign": {"agree": 2, "disagree": 0}, "on_each_pair's_order": {"agree": 1, "disagree": 0}, "mean_difference": 0.405, "mean_absolute_difference_as_percent_of_the_mean_size": 22.9, "mean_absolute_difference_in_changes_between_members_as_percent_of_their_mean_size": 12.4}, "ωB97M-V against r²SCAN+rVV10": {"on_each_member's_sign": {"agree": 2, "disagree": 0}, "on_each_pair's_order": {"agree": 1, "disagree": 0}, "mean_difference": 0.085, "mean_absolute_difference_as_percent_of_the_mean_size": 4.8, "mean_absolute_difference_in_changes_between_members_as_percent_of_their_mean_size": 5.9}, "RPBE against r²SCAN+rVV10": {"on_each_member's_sign": {"agree": 0, "disagree": 2}, "on_each_pair's_order": {"agree": 1, "disagree": 0}, "mean_difference": 2.34, "mean_absolute_difference_as_percent_of_the_mean_size": 132.2, "mean_absolute_difference_in_changes_between_members_as_percent_of_their_mean_size": 62.4}}}, {"quantity": "the adsorption energy, in eV", "methods_and_checks": ["Plane-wave PAW DFT on slabs in the DFT code, with no zero-point terms. A learned potential proposed the structures, r²SCAN+rVV10 converged them, and any other method is a single point on those. This sort of step missed our check against measurements. Against 4 measured apparent activation energies, of silanes with silica's OH and of water with Al–CH₃, with zero-point terms added, r²SCAN+rVV10 was off by 0.27 eV on average (31% of their mean size), and too low in 2. On the same structures the error was 0.26 eV (30%) in HSE06-D3(BJ), 0.28 eV (33%) in rev-vdW-DF2, 0.48 eV (56%) in RPBE. Of 5 differences over 0.3 eV between those cases, r²SCAN+rVV10 had the right sign in 3, and was off by 0.45 eV (55%) on average. One reference was measured in supercritical CO₂, and one is our slope through two measured rates. No barrier of a metal precursor, or on a nitride, was checked. As a rough test of energies, one molecule's ligand exchanges in r²SCAN+rVV10 released this share of a whole cycle's measured heat, which includes the film's condensation: 72% for Al₂O₃. RPBE has no dispersion term, so can put a state that dispersion binds, as it does a large adsorbed molecule, far too high. The methods' agreement is therefore also counted without it."], "members": [{"member": "Et", "note": "Its own record lists a doubt.", "r²SCAN+rVV10": -1.61, "HSE06-D3(BJ)": -1.71, "rev-vdW-DF2": -1.24, "RPBE": 0.31, "ωB97M-V": -1.63}, {"member": "NMe₂ (monomer)", "note": "Its own record lists a doubt. In its adsorbed state a bond of the surface's own has already changed.", "r²SCAN+rVV10": -3.21, "HSE06-D3(BJ)": -3.33, "rev-vdW-DF2": -2.67, "RPBE": -0.42, "ωB97M-V": -3.35}], "agreement": {"margin": 0.03, "all methods but RPBE": {"on_each_member's_sign": {"agree": 2, "disagree": 0}, "on_each_pair's_order": {"agree": 1, "disagree": 0}}, "all methods": {"on_each_member's_sign": {"agree": 1, "disagree": 1}, "on_each_pair's_order": {"agree": 1, "disagree": 0}}, "HSE06-D3(BJ) against r²SCAN+rVV10": {"on_each_member's_sign": {"agree": 2, "disagree": 0}, "on_each_pair's_order": {"agree": 1, "disagree": 0}, "mean_difference": -0.11, "mean_absolute_difference_as_percent_of_the_mean_size": 4.6, "mean_absolute_difference_in_changes_between_members_as_percent_of_their_mean_size": 1.3}, "rev-vdW-DF2 against r²SCAN+rVV10": {"on_each_member's_sign": {"agree": 2, "disagree": 0}, "on_each_pair's_order": {"agree": 1, "disagree": 0}, "mean_difference": 0.455, "mean_absolute_difference_as_percent_of_the_mean_size": 18.9, "mean_absolute_difference_in_changes_between_members_as_percent_of_their_mean_size": 10.6}, "ωB97M-V against r²SCAN+rVV10": {"on_each_member's_sign": {"agree": 2, "disagree": 0}, "on_each_pair's_order": {"agree": 1, "disagree": 0}, "mean_difference": -0.08, "mean_absolute_difference_as_percent_of_the_mean_size": 3.3, "mean_absolute_difference_in_changes_between_members_as_percent_of_their_mean_size": 7.5}, "RPBE against r²SCAN+rVV10": {"on_each_member's_sign": {"agree": 1, "disagree": 1}, "on_each_pair's_order": {"agree": 1, "disagree": 0}, "mean_difference": 2.35, "mean_absolute_difference_as_percent_of_the_mean_size": 97.7, "mean_absolute_difference_in_changes_between_members_as_percent_of_their_mean_size": 54.4}}}, {"quantity": "the reaction energy, in eV", "methods_and_checks": ["Plane-wave PAW DFT on slabs in the DFT code, with no zero-point terms. A learned potential proposed the structures, r²SCAN+rVV10 converged them, and any other method is a single point on those. This sort of step missed our check against measurements. Against 4 measured apparent activation energies, of silanes with silica's OH and of water with Al–CH₃, with zero-point terms added, r²SCAN+rVV10 was off by 0.27 eV on average (31% of their mean size), and too low in 2. On the same structures the error was 0.26 eV (30%) in HSE06-D3(BJ), 0.28 eV (33%) in rev-vdW-DF2, 0.48 eV (56%) in RPBE. Of 5 differences over 0.3 eV between those cases, r²SCAN+rVV10 had the right sign in 3, and was off by 0.45 eV (55%) on average. One reference was measured in supercritical CO₂, and one is our slope through two measured rates. No barrier of a metal precursor, or on a nitride, was checked. As a rough test of energies, one molecule's ligand exchanges in r²SCAN+rVV10 released this share of a whole cycle's measured heat, which includes the film's condensation: 72% for Al₂O₃. RPBE has no dispersion term, so can put a state that dispersion binds, as it does a large adsorbed molecule, far too high. The methods' agreement is therefore also counted without it."], "members": [{"member": "Et", "note": "Its own record lists a doubt. In RPBE another of its products lies lower.", "r²SCAN+rVV10": -2.52, "HSE06-D3(BJ)": -2.55, "rev-vdW-DF2": -2.19, "RPBE": -1.24, "ωB97M-V": -2.51}, {"member": "NMe₂ (monomer)", "note": "Its own record lists a doubt.", "r²SCAN+rVV10": -2.91, "HSE06-D3(BJ)": -3.06, "rev-vdW-DF2": -2.45, "RPBE": -0.9, "ωB97M-V": -2.93}], "agreement": {"margin": 0.03, "all methods but RPBE": {"on_each_member's_sign": {"agree": 2, "disagree": 0}, "on_each_pair's_order": {"agree": 1, "disagree": 0}}, "all methods": {"on_each_member's_sign": {"agree": 2, "disagree": 0}, "on_each_pair's_order": {"agree": 0, "disagree": 1}}, "HSE06-D3(BJ) against r²SCAN+rVV10": {"on_each_member's_sign": {"agree": 2, "disagree": 0}, "on_each_pair's_order": {"agree": 1, "disagree": 0}, "mean_difference": -0.09, "mean_absolute_difference_as_percent_of_the_mean_size": 3.3, "mean_absolute_difference_in_changes_between_members_as_percent_of_their_mean_size": 30.8}, "rev-vdW-DF2 against r²SCAN+rVV10": {"on_each_member's_sign": {"agree": 2, "disagree": 0}, "on_each_pair's_order": {"agree": 1, "disagree": 0}, "mean_difference": 0.395, "mean_absolute_difference_as_percent_of_the_mean_size": 14.5, "mean_absolute_difference_in_changes_between_members_as_percent_of_their_mean_size": 33.3}, "ωB97M-V against r²SCAN+rVV10": {"on_each_member's_sign": {"agree": 2, "disagree": 0}, "on_each_pair's_order": {"agree": 1, "disagree": 0}, "mean_difference": -0.005, "mean_absolute_difference_as_percent_of_the_mean_size": 0.6, "mean_absolute_difference_in_changes_between_members_as_percent_of_their_mean_size": 7.7}, "RPBE against r²SCAN+rVV10": {"on_each_member's_sign": {"agree": 2, "disagree": 0}, "on_each_pair's_order": {"agree": 0, "disagree": 1}, "mean_difference": 1.65, "mean_absolute_difference_as_percent_of_the_mean_size": 60.6, "mean_absolute_difference_in_changes_between_members_as_percent_of_their_mean_size": 187.2}}}]}